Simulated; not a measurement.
{"formula": "ZnF2", "space_group": "P4_2/mnm", "property": "point defect", "of": {"defect": "interstitial Li"}, "method": {"name": "HSE06 supercell at one k-point, with the atoms held where r²SCAN left them after a search in PBEsol, and corrected for its size", "program": "VASP 6.6.1, with our DFT code for the band gap and the permittivities, and pydefect 0.10.1 for the correction", "known_error": "This sort of defect wasn't checked systematically, but donors' levels deeper than 0.1 eV were 0.3 eV from measured ones on average, and anion vacancies' 0.5 eV."}, "notes": ["Charges from +1 to −1 were calculated, in a supercell of 78 atoms whose images lie 9.9 Å apart. There, at one mean-value k-point, away from Γ, VASP relaxed eight defect structures with PBEsol, and then, with r²SCAN, the best at each charge that the defect held. A relaxation stops, often at its first step in the second functional, once it is predicted to gain under 4 meV more in the first or 8 meV in the second, and that gain is counted. One that runs out of steps may have up to 50 meV left. The size correction (after Kumagai and Oba) uses a static permittivity of 6.4 to 8.1 by axis.", "Only its likeliest places were calculated, so a lower one may have been missed. Only the nearest neighbours are listed, so longer bonds may be left out.", "The remaining notes are on the crystal's structure and ground state.", "The gap of a halide in r²SCAN is typically 25 to 35% too narrow, by our tests."], "caution": "Some of these results are doubtful; see the notes after them.", "structure": {"cell": {"a": 4.703, "c": 3.127}, "sites": [["Zn", "2a", 0, 0, 0], ["F", "4f", 0.3032, 0.3032, 0]], "relaxed_in": "r²SCAN", "starting_structure": "a measured one from the Crystallography Open Database"}, "values": {"host_band_gap_eV": 6.15, "stable_charges": [1, 0], "transition_levels": [{"charges": "+1/0", "above_valence_band_eV": 6.04, "below_conduction_band_eV": 0.11, "kind": "shallow donor"}]}, "ground_state": {"method": "r²SCAN", "program": "our DFT code", "energy_above_hull_meV_per_atom": 0, "magnetic_order": "none"}, "notes_on_the_results": {"notes": ["VASP then ran HSE06 on two of the defect's structures and on the perfect cell, with the atoms held. Those are the states that were stable in r²SCAN or might become so, and the hybrid hasn't tested any other charge. The valence-band top is the perfect cell's highest level, moved by r²SCAN's step from its k-point to the true top, and the gap of 6.2 eV is HSE06's by our DFT code.", "As the Fermi level rises through the gap, the defect's charge goes from +1 to 0. (+1/0) is shallow: no deeper state of its electron was found, and a hydrogen-like model with a calculated band mass of 0.45 free-electron masses binds it by roughly 0.11 eV. No negative state was found to be stable in the gap.", "Counting from the valence-band top, the study from r²SCAN's energies, in the same gap, has (+1/0) shallow, about 0.11 eV from the conduction-band bottom by a hydrogen-like model.", "At a charge of +1, it has 6 F at 1.83 to 2.10 Å.", "In HSE06 some of the charge is in a band at a charge of 0, so that state is left out.", "These further numbers aren't settled. A state at a charge of 0 isn't counted, since some of the charge is in a band. If it is counted, then by HSE06's own states, at +1 and 0, (+1/0) lies 0.07 eV inside the conduction band. The energy of so spread an electron depends on the cell. At its one k-point, the perfect crystal's lowest empty level lies 0.54 eV above the conduction-band bottom, and the electron gains up to 0.15 eV by exchange with itself.", "A shallow level's depth isn't the hybrid's own, since the model takes its mass and permittivity from the study in r²SCAN. HSE06 often makes so wide a gap too narrow, by a few tenths of an eV or, in the widest, by over 2 eV, so levels may lie further from one edge or both than is given, and one just inside the true gap may be missed."]}, "run_times": {"this_property": ["Our DFT code, r²SCAN single point (6 atoms, 128 k-points): 5 s on 4 vCPUs (AMD EPYC).", "Our DFT code, HSE06 single point with band energies (6 atoms, 64 k-points, bands at 2 k-points): 11 s on 16 vCPUs (AMD EPYC).", "Our DFT code, r²SCAN single point with band energies (6 atoms, 250 k-points, bands at 4 k-points): 6 s on 4 vCPUs (AMD EPYC).", "Our DFT code, r²SCAN DFPT Γ-point phonons, permittivity and Born charges with their ground state (6 atoms, 128 k-points, further k-points of its own for the field's response): 23 s on 4 vCPUs (AMD EPYC).", "pydefect, finite-size charge corrections, 9 runs: 2 s each on 4 vCPUs (AMD EPYC), summing to 18 s.", "Its runs, timed or not, include those on the perfect crystal, and the semilocal search for the defect's structures."]}}